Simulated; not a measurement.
{"formula": "LaNi2Cu2", "space_group": "I4/mmm", "property": "relaxed structure and formation energy", "method": {"name": "r²SCAN", "program": "dft", "known_error": "On alloys and other crystals with few anions or none in our tests, it missed measured formation enthalpies by 0.05 eV per atom and volumes by 1.5% on average. Its competing phases and elements may have used any of our builds. Put on one zero, their energies agreed within 0.13 meV per atom in nine of ten, but about one magnetic run in fifty ended in another state."}, "notes": ["A learned potential took the relaxation's first steps, and DFT finished it. No distortion of lower symmetry was looked for, except any that an order of spins or orbitals brings, so the crystal may be unstable against one.", "The hull is built from a list of measured and predicted phases of these elements, in the same method. Most of those were relaxed by a learned potential and then loosely by DFT, which in a few left the potential's cell as it was.", "In our tests the cohesive energies of 22 transition metals missed by 0.4 eV per atom on average, and a compound carries its elements' errors in proportion.", "The states at the Fermi level are averaged over about 0.1 eV.", "The formation energy is relative to double hcp La, ferromagnetic fcc Ni and fcc Cu.", "Our list of phases has no other structure of this formula, so none was compared."], "values": {"formation_energy_eV_per_atom": -0.121, "energy_above_hull_meV_per_atom": 98, "cohesive_energy_eV_per_atom": 4.33, "band_gap_eV": 0.0, "states_at_fermi_level_per_eV_per_atom": 0.46, "unenhanced_sommerfeld_coefficient_mJ_per_K2_per_mol_of_atoms": 1.08, "density_g_per_cm3": 8.03, "volume_Å3_per_atom": 15.86, "magnetic_order": "none", "dimensions_of_bonding": 3, "is_polar": false, "nearest_neighbours_Å": {"Ni–Ni": 2.34, "Ni–Cu": 2.43, "La–Ni": 2.98}, "neighbours": {"La": "8 Ni at 2.98 Å, 8 Cu at 3.27 Å and 4 La at 3.88 Å", "Ni": "1 Ni at 2.34 Å, 4 Cu at 2.43 Å and 4 La at 2.98 Å", "Cu": "4 Ni at 2.43 Å, 4 Cu at 2.74 Å and 4 La at 3.27 Å [distorted cuboctahedron]"}, "lowest_mixture_of_other_formulas": [{"formula": "LaNi2Cu3", "space_group": "P6/mmm", "share_of_atoms": 0.764, "formation_energy_eV_per_atom": -0.204, "structure_is_from": "the Materials Project"}, {"formula": "La7Ni16", "space_group": "I-42m", "share_of_atoms": 0.209, "formation_energy_eV_per_atom": -0.278, "structure_is_from": "the Materials Project"}, {"formula": "LaCu2", "space_group": "P6/mmm", "share_of_atoms": 0.027, "formation_energy_eV_per_atom": -0.195, "structure_is_from": "the Materials Project"}], "energy_above_that_mixture_meV_per_atom": 98}, "structure": {"cell": {"a": 3.876, "c": 10.557}, "sites": [["La", "2a", 0, 0, 0], ["Ni", "4e", 0, 0, 0.3893], ["Cu", "4d", 0, 0.5, 0.25]], "relaxed_in": "r²SCAN", "before_relaxation": {"source": "a calculated one from the Open Quantum Materials Database", "space_group": "I4/mmm", "cell": {"a": 3.887, "c": 10.607}, "sites": [["La", "2a", 0, 0, 0], ["Ni", "4e", 0, 0, 0.3892], ["Cu", "4d", 0, 0.5, 0.25]]}}, "notes_on_the_results": {"notes": ["No lower state came from starting with parallel or opposed spins."]}, "run_times": {"relaxation_and_ground_state": ["The learned potential PET-OMat, first guess at the structure, which DFT may not use (5 atoms): 10 s on 4 vCPUs (AMD EPYC).", "r²SCAN single point, 12 runs: from 4 s (5 atoms, 392 k-points, light settings) to 26 s (10 atoms, 196 k-points, spin-polarised, light settings) on 4 vCPUs, summing to 2.2 min.", "r²SCAN relaxation (5 atoms, 512 k-points, 6 steps): 19 s on 4 vCPUs (Intel Xeon).", "r²SCAN single point with band energies (5 atoms, 576 k-points, bands at 284 k-points): 39 s on 4 vCPUs (Intel Xeon).", "Together these used 13 vCPU-minutes."]}}